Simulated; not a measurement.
{"formula": "AgSbS2", "space_group": "C2/c", "property": "core-level binding energy in X-ray photoemission", "of": {"line": "Sb 3d5/2"}, "method": {"name": "HSE06 without the valence electrons' spin–orbit coupling, with a core electron taken out of one atom in a supercell of 48 atoms, and the valence electrons relaxed (ΔSCF)", "program": "dft", "known_error": "In our tests without moments, this calculation in HSE06 put 15 measured lines of elements past Ti too low by 0.4 to 2.8 eV, so only differences between one element's crystals should be set against measurements."}, "notes": ["The hole leaves the supercell charged. The DFT code adds 0.23 eV for its periodic images, with the electrons' permittivity of 7.6 to 9.5 that it gives in r²SCAN.", "Counted from the valence band's top, an energy tells as much of that top as of the atom's charge, and a spectrum that is counted from the Fermi level would lie higher.", "The energies are the calculation's own, with no measured line to set their scale. In the supercell, the DFT code's search for a lower state of the electrons was off. Satellites, vibrations and surfaces are left out.", "The remaining notes are on the crystal's structure and ground state.", "r²SCAN puts Cu's and Ag's filled d levels too high, so such a compound's gap is typically 0.6 to 1.1 eV too narrow, and can close."], "caution": "The crystal's structure or ground state is in some doubt; see the notes after the results.", "values": {"binding_energy_from_the_valence_band_top_eV": 525.81, "counted_from": "the valence band's top"}, "structure": {"cell": {"a": 12.796, "b": 4.627, "c": 13.274, "beta": 98.65}, "sites": [["Ag", "4a", 0, 0, 0], ["Ag", "4e", 0, 0.4918, 0.25], ["Sb", "8f", 0.2451, 0.0244, 0.8722], ["S", "8f", 0.1087, 0.3075, 0.4142], ["S", "8f", 0.1439, 0.1522, 0.699]], "relaxed_in": "r²SCAN", "starting_structure": "a measured one from the Crystallography Open Database"}, "ground_state": {"method": "r²SCAN", "program": "dft", "energy_above_hull_meV_per_atom": 0, "magnetic_order": "none"}, "notes_on_the_results": {"notes": ["The same calculation in plain r²SCAN gives 528.62 eV. Part of that difference is the core's own, and alike in all of the element's crystals.", "The remaining notes are on the crystal's structure and ground state.", "Learned potentials relaxed some other structures of this formula and put them higher, and DFT didn't calculate them, so one may still be lower."]}, "run_times": {"this_property": ["HSE06 single point (16 atoms, 24 k-points): 27 s on 16 vCPUs (AMD EPYC).", "r²SCAN DFPT permittivity and Born charges with their ground state (16 atoms, 60 k-points, further k-points of its own for the field's response): 50 s on 16 vCPUs (AMD EPYC).", "pydefect, image-charge correction: 1 s on 4 vCPUs (AMD EPYC).", "HSE06 ΔSCF core-level binding energy from a ground state and a spin-polarised core-hole run (48 atoms, 8 k-points): 35 min on 32 vCPUs (Intel Xeon).", "r²SCAN single point (16 atoms, 24 k-points): 11 s on 4 vCPUs (AMD EPYC).", "r²SCAN ΔSCF core-level binding energy from a ground state and a spin-polarised core-hole run (48 atoms, 8 k-points): 1.9 min on 16 vCPUs (AMD EPYC).", "Together these used 20 vCPU-hours."]}}